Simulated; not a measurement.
{"formula": "Zn4P6N12S", "space_group": "I-43m", "property": "Bader charges", "method": {"name": "r²SCAN, with Bader's analysis of the density", "program": "our DFT code", "known_error": "In our tests on over 100 crystals, our DFT code's and VASP's mean charges of an element differed by 0.01 e in the median, and by about 0.3 e at most, in perchlorates, where our DFT code's match a calculation with all the electrons."}, "notes": ["A Bader charge is not an oxidation state: in a salt it's usually smaller, and in an alloy it also counts how the atoms share the space.", "Our own script averages the atoms' charges, and gives any maximum of the density on a bond between two like atoms of a non-metal or metalloid to those atoms.", "The remaining notes are on the crystal's structure and ground state.", "The gap in r²SCAN is typically 20 to 30% too narrow, by our tests."], "structure": {"cell": {"a": 8.177}, "sites": [["Zn", "8c", 0.1658, 0.1658, 0.1658], ["P", "12d", 0.25, 0.5, 0], ["N", "24g", 0.1402, 0.1402, 0.41], ["S", "2a", 0, 0, 0]], "relaxed_in": "r²SCAN", "starting_structure": "a calculated one from the Materials Project"}, "values": {"mean_charges_e": {"Zn": 1.2, "P": 3.65, "N": -2.14, "S": -0.97}, "mean_basin_volumes_Å3": {"Zn": 11.4, "P": 3.4, "N": 14.9, "S": 29.1}}, "ground_state": {"method": "r²SCAN", "program": "our DFT code", "energy_above_hull_meV_per_atom": 0, "magnetic_order": "none"}, "run_times": {"this_property": ["Our DFT code, r²SCAN single point with Bader charges (23 atoms, 6×6×6 k-mesh): 29 s on 4 vCPUs (AMD EPYC)."]}}